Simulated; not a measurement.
{"material": "amorphous SiO₂/largely crystalline HfO₂ with an oxide layer of 50% Eu and 50% Rb", "family": "dipole layers between amorphous silica and largely crystalline hafnia", "design": {"dopant": "Eu", "codopant": "Rb", "share": 50}, "added_cations_1e14_per_cm2": {"Eu": 3.63, "Rb": 3.63}, "method": "Learned potentials made this structure. NEP89 quenched the two films, and PET-MAD relaxed them, and then, with every mass set to 25 u, melted the middle of the stack at 5000 K, held it at 3200 K for 4.5 ps, cooled it to 1400 K in 9 ps and then to 100 K, and relaxed it. r²SCAN in VASP at 420 eV (PAW, Γ point, dipole correction) then relaxed it for up to 12 steps, towards 0.12 eV/Å. Atoms tagged 0 stayed where the potentials put them, and those tagged 2 moved as one body. A threshold shift is the vacuum step of a blank, which is the same stack with a layer of HfO₂, less this stack's. The learned potential is poor for open 4f shells, so it melted Y in place of Eu, and only the DFT relaxation tells the two apart. There Eu is trivalent, with its 4f electrons held in the core, so their levels are left out of the gap. Our DFT code has no PAW file of Eu, Gd or Yb with 4f in the core, so VASP calculated these cells. The undoped ones are our DFT code's.", "check_against_measurements": "This method missed its check: for six elements, differences between mean shifts were 0.32 V off, where 0.25 was allowed and predicting no change gives 0.44. That supports a large change's direction, and not its size. The other quantities are unchecked. No measured shift was compared for Eu. No measured shift was compared for Rb.", "limits": "There is no silicon channel, gate metal or fixed charge, and the layer was put at the interface by hand. The potentials have no explicit long-range electrostatics. PET-MAD's energies favour large dipoles more than r²SCAN's do, so it probably exaggerates differences between layers. The slab's free faces can set its gap. The melt's height is fixed by an assumed volume for each oxide, which the added thickness mostly repeats.", "note": "This is one small glass. Its step scatters from glass to glass by 0.6 to 1.2 V, depending on the layer, so only the mean of many is a prediction. A state's shares are of its weight inside VASP's PAW spheres, and another division would give other shares.", "zero_of_the_shifts": "The blank only adds HfO₂ to HfO₂, which should shift nothing, yet its vacuum step lies 0.26 ± 0.05 V from that of the stack with no layer, for an unknown cause. So the zero of these shifts is unsure by about that much, and those from the blank were mostly more negative than the measured ones.", "threshold_shift_of_all_cells_V": {"mean": -1.35, "standard_error": 0.097, "cells": 124, "mean_from_the_stack_with_no_layer": -1.085}, "r2SCAN": {"vacuum_step_hafnia_less_silica_eV": -0.987, "slab_gap_eV": 3.755, "highest_filled_state_shares": {"O": 0.97, "Si": 0.01, "Hf": 0.0, "Rb": 0.01, "Eu": 0.0}, "lowest_empty_state_shares": {"O": 0.22, "Si": 0.01, "Hf": 0.65, "Rb": 0.02, "Eu": 0.1}, "threshold_shift_V": -0.116, "largest_force_left_eV_per_angstrom": 0.389, "dopants": {"Eu": {"effective_coordination_number": 6.01, "oxygen_bond_angstrom": 2.321, "share_of_its_oxygens_on_Si": 0.25, "share_of_its_oxygens_on_Hf": 0.8}, "Rb": {"effective_coordination_number": 6.32, "oxygen_bond_angstrom": 2.952, "share_of_its_oxygens_on_Si": 0.75, "share_of_its_oxygens_on_Hf": 0.29}}, "Si_O_Si_bridges": 44, "oxygens_on_one_Si": 8, "O_O_bonds": 0}, "structure_from_the_learned_potentials": {"cell_angstrom": [10.5, 10.5, 29.0], "elements": "O Si O Si O O Si Si O Si O Si O O O O Si O O O O Si Si O O O Si O O O O O Si O O O O Si O O O O Si O O Si Si Si O O O Si O O Si O O O O O O Si Si O O O O O Si Si Si Si O O O O O Hf O Hf O Hf O O O O Hf O O O Hf O O O Hf Hf O O O O O Hf O O O Hf O O O O O Hf Hf Hf Hf Hf Hf O O Hf O O O O Hf Hf O Hf O O Hf O Hf O O O O Hf Hf Hf O O O O Rb Rb O Eu Rb Eu Eu Rb O O O O O Eu O O", "tags": "1100011110000011101010000110011010101000100101000000110010011111111111001212111211112212122112111112212212221221121221222122121222221111221212111111111111111111", "positions_angstrom": [[4.43, 10.229, 12.565], [6.678, 4.185, 12.043], [5.775, 4.204, 5.425], [0.482, 7.724, 6.069], [7.397, 4.171, 7.435], [2.988, 3.745, 9.85], [6.274, 1.127, 10.148], [7.606, 1.461, 12.828], [6.024, 5.254, 13.078], [7.151, 4.893, 5.988], [1.87, 5.605, 8.304], [2.647, 4.184, 8.314], [4.549, 8.046, 6.327], [10.038, 4.964, 7.3], [6.957, 2.442, 9.498], [7.773, 4.788, 10.996], [5.655, 7.276, 9.738], [0.224, 9.252, 5.524], [7.258, 7.822, 9.804], [6.677, 8.81, 7.439], [5.457, 3.625, 11.127], [1.114, 0.074, 5.977], [10.056, 5.0, 5.669], [2.691, 8.866, 8.23], [0.391, 0.531, 7.345], [8.665, 6.136, 15.129], [3.836, 3.559, 11.225], [0.072, 7.45, 7.644], [1.223, 1.496, 5.196], [10.032, 5.832, 9.789], [1.047, 1.369, 11.834], [8.544, 4.627, 5.164], [3.025, 8.743, 9.836], [0.797, 4.043, 5.188], [4.691, 1.095, 10.066], [3.434, 2.932, 5.48], [6.938, 10.365, 9.468], [5.918, 7.465, 6.958], [4.088, 4.281, 7.579], [10.306, 6.548, 5.186], [6.612, 0.925, 11.698], [8.363, 1.619, 7.53], [0.286, 5.98, 8.325], [10.085, 3.494, 11.054], [2.669, 10.062, 6.03], [9.137, 6.822, 13.663], [9.507, 0.617, 8.152], [7.537, 9.067, 8.785], [5.611, 6.534, 8.25], [2.092, 7.518, 6.017], [8.942, 9.605, 8.257], [4.738, 3.371, 6.383], [9.087, 1.317, 12.241], [9.838, 1.15, 9.675], [7.131, 2.637, 7.92], [1.788, 3.089, 7.442], [9.615, 5.758, 12.463], [5.706, 2.26, 7.153], [6.842, 6.506, 6.021], [7.488, 3.077, 18.048], [4.686, 8.561, 9.768], [10.231, 1.814, 11.15], [4.654, 6.005, 12.539], [5.235, 6.467, 11.057], [3.514, 4.836, 12.235], [2.187, 7.673, 10.615], [7.337, 3.061, 13.028], [2.718, 10.196, 10.573], [3.784, 0.631, 11.379], [9.39, 4.956, 11.04], [1.808, 2.898, 5.805], [3.081, 8.616, 6.664], [3.639, 5.705, 18.14], [2.02, 9.042, 23.831], [9.067, 2.766, 20.017], [5.52, 9.04, 23.827], [9.1, 8.034, 19.799], [0.277, 6.841, 19.796], [0.103, 0.187, 18.082], [3.771, 2.643, 23.394], [1.946, 2.827, 19.796], [3.714, 1.752, 19.614], [0.081, 5.785, 18.085], [0.193, 3.148, 17.996], [3.773, 4.112, 22.003], [7.272, 4.111, 22.012], [7.212, 6.948, 16.347], [2.029, 6.599, 23.776], [5.514, 8.097, 20.022], [0.27, 4.115, 22.015], [7.27, 2.638, 23.398], [1.89, 7.992, 19.503], [5.587, 0.242, 20.182], [9.02, 6.598, 23.783], [5.538, 9.558, 18.563], [0.301, 1.59, 19.658], [3.596, 3.127, 17.959], [1.86, 5.427, 16.208], [4.064, 8.237, 17.954], [2.024, 3.791, 23.823], [7.274, 1.386, 21.812], [7.236, 6.899, 19.746], [3.779, 6.641, 21.817], [0.263, 1.389, 21.817], [1.956, 5.484, 20.095], [5.523, 5.23, 22.3], [0.268, 9.361, 22.018], [7.273, 6.639, 21.821], [7.609, 5.722, 18.098], [3.769, 9.36, 22.011], [9.018, 3.79, 23.831], [8.921, 9.504, 18.421], [2.006, 4.34, 18.249], [3.772, 7.892, 23.404], [3.777, 6.961, 19.667], [0.27, 7.894, 23.411], [9.02, 5.231, 22.307], [2.008, 0.306, 20.077], [5.522, 1.347, 23.763], [7.271, 7.891, 23.408], [3.769, 1.386, 21.812], [9.006, 0.232, 20.15], [7.273, 9.358, 22.013], [5.522, 6.596, 23.777], [0.423, 6.931, 16.124], [0.269, 2.643, 23.401], [5.574, 5.576, 20.052], [5.521, 10.474, 22.294], [0.272, 6.641, 21.826], [9.018, 9.042, 23.836], [2.019, 10.478, 22.3], [5.518, 3.789, 23.824], [9.063, 4.222, 18.616], [5.515, 2.724, 19.774], [7.12, 8.227, 18.078], [9.02, 5.494, 20.227], [2.019, 1.351, 23.768], [9.019, 10.478, 22.301], [7.271, 1.69, 19.684], [2.023, 5.231, 22.301], [4.206, 7.082, 13.636], [9.017, 1.348, 23.774], [7.284, 0.266, 18.144], [6.004, 8.313, 15.541], [8.828, 1.687, 15.967], [2.002, 9.11, 13.233], [3.961, 0.36, 18.127], [5.527, 4.307, 18.157], [1.346, 3.642, 13.547], [2.149, 9.599, 18.051], [6.177, 9.183, 13.536], [10.205, 8.696, 10.822], [7.314, 0.513, 14.082], [5.686, 5.704, 16.329], [1.906, 8.218, 16.259], [0.101, 7.357, 14.18], [8.044, 7.901, 13.197], [3.817, 6.854, 16.048], [3.468, 2.166, 11.97], [9.558, 8.2, 16.992]]}, "structure_after_r2SCAN": {"cell_angstrom": [10.5, 10.5, 29.0], "elements": "O Si O Si O O Si Si O Si O Si O O O O Si O O O O Si Si O O O Si O O O O O Si O O O O Si O O O O Si O O Si Si Si O O O Si O O Si O O O O O O Si Si O O O O O Si Si Si Si O O O O O Hf O Hf O Hf O O O O Hf O O O Hf O O O Hf Hf O O O O O Hf O O O Hf O O O O O Hf Hf Hf Hf Hf Hf O O Hf O O O O Hf Hf O Hf O O Hf O Hf O O O O Hf Hf Hf O O O O Rb Rb O Eu Rb Eu Eu Rb O O O O O Eu O O", "tags": "1100011110000011101010000110011010101000100101000000110010011111111111001212111211112212122112111112212212221221121221222122121222221111221212111111111111111111", "positions_angstrom": [[4.261, 10.395, 12.546], [6.67, 4.184, 11.943], [5.775, 4.204, 5.425], [0.482, 7.724, 6.069], [7.397, 4.171, 7.435], [2.95, 3.784, 9.851], [6.228, 1.115, 10.133], [7.608, 1.46, 12.772], [6.051, 5.263, 12.982], [7.151, 4.893, 5.988], [1.87, 5.605, 8.304], [2.647, 4.184, 8.314], [4.549, 8.046, 6.327], [10.038, 4.964, 7.3], [6.953, 2.417, 9.5], [7.758, 4.748, 10.867], [5.672, 7.295, 9.699], [0.224, 9.252, 5.524], [7.274, 7.831, 9.815], [6.677, 8.81, 7.439], [5.424, 3.615, 11.076], [1.114, 0.074, 5.977], [10.056, 5.0, 5.669], [2.691, 8.866, 8.23], [0.391, 0.531, 7.345], [9.126, 6.046, 15.166], [3.809, 3.642, 11.21], [0.072, 7.45, 7.644], [1.223, 1.496, 5.196], [10.033, 5.827, 9.779], [1.057, 1.349, 11.814], [8.544, 4.627, 5.164], [3.041, 8.753, 9.828], [0.797, 4.043, 5.188], [4.645, 1.152, 10.052], [3.434, 2.932, 5.48], [6.893, 10.358, 9.442], [5.918, 7.465, 6.958], [4.088, 4.281, 7.579], [10.306, 6.548, 5.186], [6.586, 0.861, 11.682], [8.363, 1.619, 7.53], [0.286, 5.98, 8.325], [10.091, 3.472, 11.021], [2.669, 10.062, 6.03], [9.231, 6.724, 13.664], [9.507, 0.617, 8.152], [7.537, 9.067, 8.785], [5.611, 6.534, 8.25], [2.092, 7.518, 6.017], [8.942, 9.605, 8.257], [4.738, 3.371, 6.383], [9.079, 1.297, 12.175], [9.86, 1.141, 9.663], [7.131, 2.637, 7.92], [1.788, 3.089, 7.442], [9.506, 5.707, 12.406], [5.706, 2.26, 7.153], [6.842, 6.506, 6.021], [7.732, 3.414, 17.532], [4.711, 8.586, 9.801], [10.239, 1.803, 11.129], [4.724, 6.066, 12.418], [5.284, 6.37, 10.917], [3.531, 4.932, 12.213], [2.249, 7.66, 10.618], [7.341, 3.063, 12.917], [2.673, 10.233, 10.477], [3.646, 0.743, 11.317], [9.368, 4.915, 10.975], [1.808, 2.898, 5.805], [3.081, 8.616, 6.664], [3.85, 6.048, 17.684], [2.241, 9.432, 23.287], [9.281, 3.147, 19.49], [5.741, 9.43, 23.283], [9.302, 8.421, 19.326], [0.472, 7.242, 19.295], [0.266, 0.63, 17.565], [3.992, 3.033, 22.849], [2.166, 3.194, 19.3], [3.929, 2.089, 19.075], [0.32, 6.118, 17.642], [0.41, 3.517, 17.493], [3.994, 4.502, 21.458], [7.493, 4.501, 21.467], [7.39, 7.27, 15.854], [2.25, 6.989, 23.231], [5.759, 8.462, 19.461], [0.49, 4.505, 21.47], [7.49, 3.028, 22.853], [2.085, 8.366, 19.045], [5.812, 0.578, 19.622], [9.24, 6.988, 23.238], [5.752, 9.901, 17.98], [0.51, 2.001, 19.138], [3.778, 3.455, 17.443], [2.038, 5.641, 15.794], [4.21, 8.599, 17.538], [2.244, 4.181, 23.279], [7.495, 1.776, 21.267], [7.456, 7.28, 19.227], [3.999, 7.03, 21.273], [0.483, 1.779, 21.272], [2.161, 5.867, 19.599], [5.744, 5.62, 21.755], [0.488, 9.751, 21.473], [7.494, 7.029, 21.276], [7.812, 6.096, 17.607], [3.99, 9.75, 21.466], [9.239, 4.18, 23.287], [9.136, 9.88, 17.932], [2.22, 4.686, 17.792], [3.992, 8.282, 22.86], [3.991, 7.339, 19.181], [0.491, 8.284, 22.866], [9.241, 5.62, 21.763], [2.22, 0.696, 19.551], [5.742, 1.736, 23.219], [7.491, 8.281, 22.863], [3.99, 1.776, 21.267], [9.213, 0.613, 19.628], [7.493, 9.748, 21.468], [5.742, 6.986, 23.232], [0.611, 7.13, 15.772], [0.489, 3.032, 22.857], [5.795, 5.954, 19.553], [5.742, 10.864, 21.75], [0.493, 7.031, 21.281], [9.239, 9.432, 23.291], [2.239, 10.868, 21.756], [5.738, 4.178, 23.28], [9.272, 4.601, 18.092], [5.73, 3.046, 19.261], [7.392, 8.587, 17.541], [9.239, 5.867, 19.7], [2.239, 1.74, 23.224], [9.239, 10.868, 21.756], [7.49, 2.037, 19.147], [2.244, 5.621, 21.757], [4.399, 7.325, 13.338], [9.237, 1.738, 23.23], [7.509, 0.622, 17.612], [5.917, 8.681, 15.399], [9.104, 2.087, 15.527], [1.821, 9.47, 13.18], [4.185, 0.717, 17.58], [5.749, 4.628, 17.64], [1.449, 3.727, 13.63], [2.305, 9.961, 17.52], [6.039, 9.323, 13.348], [10.306, 8.66, 10.749], [7.351, 0.559, 14.054], [5.945, 6.013, 15.792], [2.075, 8.463, 15.769], [0.136, 7.516, 13.811], [7.907, 7.678, 13.695], [3.997, 7.19, 15.676], [3.382, 2.269, 11.937], [9.944, 8.558, 16.642]]}, "run_times": ["melt and quench of 2 cells with the learned potential PET-MAD, 64 runs (160 atoms): 1,997 to 6,272 s each on 4 vCPUs (AMD EPYC, Intel Xeon).", "r²SCAN relaxation in VASP, 124 runs (160 atoms): 859 to 5,820 s each on 16 vCPUs (AMD EPYC, Intel Xeon).", "HSE06 single point in VASP, 4 runs (160 atoms): 1,174 to 1,704 s each on 16 vCPUs (AMD EPYC).", "r²SCAN relaxation in VASP, with no result as it passed its time limit: 24,004 s on 16 vCPUs (AMD EPYC)."]}